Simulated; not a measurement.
{"what": "Decomposition of Ta((CH3)3CN)(N(CH3)2)3 in the gas", "formula": "TaC10H27N4", "abbreviations": {"(CH3)3CN": "tert-butylimido, bound by N"}, "about": "The first step by which one uncharged molecule falls into two, in the gas, which competes with atomic layer deposition. Routes of several steps, chains of radicals, reactions between molecules and those on surfaces weren't searched, and any of them can be far faster. The molecule is a precursor, a co-reactant or a possible by-product of a cycle that deposits a conductor, and may never have been made. Formulas show which atoms are joined, and no multiple bonds.", "method": {"program": "The DFT code, in Gaussian basis sets, with all electrons and scalar relativity (X2C), but for the values that are marked as in plane waves.", "search": "The learned potential OrbMol-v2 searched each species' shapes, conformers and spins. It also ranked the breaking of every bond outside a ring, and the usual eliminations, in which an atom or group moves through a ring of up to six to another that then leaves. It sought the saddles of up to six with low products. DFT followed the loss of each ligand from a metal, and what the potential found likeliest of the rest. Retro-ene steps, those that break two bonds of a ring, and most within one alkyl group weren't searched.", "structures": "The lowest few forms of each low spin, and the saddles, were relaxed in PBE0-D3(BJ), which also gave the harmonic vibrations. That used x2c-TZVPPall on C and H, and the energies' basis on other atoms.", "energies": "Single points on those structures, each with a search for lower electronic states, in x2c-TZVPPall (quadruple zeta from K on) with added diffuse functions, and with no counterpoise correction. Open shells are unrestricted, and so is a singlet where that lowers it. Each species has the spin that is lowest in ωB97M-V, which is the main method, and a saddle has the molecule's. ωB97M(2) is a double hybrid, which can fail badly for a partly filled d shell.", "CCSD(T)": "On restricted Hartree–Fock orbitals, in x2c-TZVPPall, plus MP2's change on going to x2c-QZVPPall with added diffuse functions. Hf to Hg instead have cc-pwCVTZ-PP and cc-pwCVQZ-PP, with core potentials. The valence is correlated, with any shells just under it. It isn't extrapolated to a complete basis.", "plane_waves": "Four functionals that are used on metals' surfaces are shown for comparison, and enter no rate. They are PAW single points on the same structures and spins, with 10 Å or more between periodic images, and cutoffs centred on 510 or 570 eV. RPBE has no dispersion, and optB88-vdW is close kin to rev-vdW-DF2, so their agreement shows little.", "thermal_terms": "An ideal gas of rigid rotors with unscaled harmonic vibrations, in one conformer. The entropy of modes under about 100 cm⁻¹ is damped by Grimme's formula. All the methods share these terms, and the spin–orbit shift.", "charges_and_bond_orders": "Intrinsic charges come from the DFT code's own form of intrinsic atomic orbitals, and bond orders are Wiberg–Mayer indices in similar orbitals.", "rates": "A channel with a saddle has transition-state theory's rate, with no tunnelling. One without is a rough ceiling, as no path was calculated: the equilibrium constant, times the rate at which its products would rejoin at every collision of hard spheres 5 Å across. That ceiling and kT/h cap every channel. A barrier to rejoining, a change of spin or the need to line up can make the real rate lower by powers of ten. Each is then slowed to 100 Pa of N2 by Lindemann and Hinshelwood's formula, with strong collisions and harmonic states. They're forward rates alone, and an error of 10 kJ/mol changes one 8-fold at 300 °C. The shared entropies' error can be tenfold too, and isn't in the spread."}, "check_against_measurements": "A check on 9 measured activation energies (of β-hydride elimination from alkyls of B, Al and Ga, and of the decay of SiH4, Si2H6 and GeH4) missed its marks, as only 5 gave a saddle in PBE0. With ωB97M-V added for such saddles, 9 of the same cases give one, and ωB97M-V is off by a mean of 10 kJ/mol (6.3%), and most on Si2H6, whose saddle lies under its products. Its changes between like molecules are 83% off, and too few are clear for a verdict. On 36 measured main-group bond enthalpies (nearly all to H, halogens or alkyls, and none of them to Ga or In), ωB97M-V is off by a mean of 10 kJ/mol (3.1%), and passes the marks that were set beforehand. On 30 measured transition metals' bond enthalpies (nearly all to F, Cl or methyl, and none of them to Zr or Hf), ωB97M-V is off by a mean of 18 kJ/mol (4.8%), and passes the marks that were set beforehand. Those had too few cases like this molecule's fastest channel to check it. Against 5 measured rates of silanes' and aluminium alkyls' eliminations at high pressure, the rates were off by a mean factor of 18.1 in ωB97M-V, 19.8 in PBE0-D3(BJ) and 86.0 in r²SCAN-D4. As free-energy barriers, in ωB97M-V, 8 differences between them of over 0.2 eV (0.68 on average) were 29% off, and 100% had the right sign. So ωB97M-V missed our pass mark (tenfold, with differences under 50% off and 85% right in sign). No transition metal's rate was checked, nor the slowing at low pressure.", "searched": {"starts_of_the_molecule": 44, "channels_ranked_by_the_learned_potential": 12, "saddles_sought": 4, "saddles_that_it_found": 4}, "doubts": ["Some of these results are doubtful; see the notes after them."], "channels": [{"reaction": "Ta((CH3)3CN)(N(CH3)2)3 → Ta((CH3)3CN)(CH3NCH2)(N(CH3)2) + HN(CH3)2", "how": "H moves from C to N through a ring of 5 atoms, and the bond between that N and Ta breaks", "products_less_the_molecule": {"enthalpy_at_298_K_kJ_per_mol": {"ωB97M-V": 265.2, "PBE0-D3(BJ)": 263.4, "r²SCAN-D4": 265.9, "ωB97M(2)": 268.1, "CCSD(T)": 263.9}, "agreement": "They agree on its sign, and span 5 kJ/mol, or 2% of ωB97M-V's.", "the_same_in_plane_waves": {"rev-vdW-DF2": 252.7, "r²SCAN+rVV10": 267.8, "optB88-vdW": 261.0, "RPBE": 202.9}, "spin–orbit_shift_within_those_kJ_per_mol (self-consistent two-component PBE0's)": -0.4, "PBE0-D3(BJ)_entropy_at_298_K_and_1_bar_J_per_mol_K": 185}, "saddle": {"notes": "It's the lowest of 40 tries with the learned potential, refined in PBE0-D3(BJ). Only the potential's own saddle, which lies close by, was followed downhill to both sides. In ωB97M-V's enthalpy it lies below the separate products.", "over_the_molecule": {"enthalpy_at_298_K_kJ_per_mol": {"ωB97M-V": 162.5, "PBE0-D3(BJ)": 148.8, "r²SCAN-D4": 149.4, "ωB97M(2)": 159.4, "CCSD(T)": 159.4}, "agreement": "They agree on its sign, and span 14 kJ/mol, or 8% of ωB97M-V's.", "the_same_in_plane_waves": {"rev-vdW-DF2": 141.9, "r²SCAN+rVV10": 148.4, "optB88-vdW": 149.6, "RPBE": 145.9}, "spin–orbit_shift_within_those_kJ_per_mol (self-consistent two-component PBE0's)": 0.4, "PBE0-D3(BJ)_entropy_at_298_K_and_1_bar_J_per_mol_K": -4}, "in_PBE0-D3(BJ)": {"imaginary_wavenumber_cm⁻¹": 1445, "breaking": [{"bond": "C–H", "length_Å": 1.506, "PBE0_order": 0.38}, {"bond": "Ta–N", "length_Å": 2.16, "PBE0_order": 0.54}], "forming": [{"bond": "N–H", "length_Å": 1.306, "PBE0_order": 0.41}], "atoms_Å": "Ta 0.000 0.000 0.000; C 1.763 -3.212 1.007; H 1.253 -2.963 1.940; H 1.017 -3.582 0.301; H 2.482 -4.011 1.206; C 2.456 -1.974 0.439; C 3.489 -1.457 1.441; H 3.004 -1.204 2.386; H 3.976 -0.560 1.053; H 4.255 -2.211 1.637; C 3.151 -2.328 -0.875; H 2.420 -2.688 -1.602; H 3.902 -3.107 -0.723; H 3.645 -1.448 -1.291; N 1.488 -0.950 0.197; C -2.348 -2.161 0.628; H -3.398 -1.982 0.889; H -2.320 -2.635 -0.355; H -1.942 -2.871 1.362; N -1.603 -0.941 0.607; C -1.384 -0.201 1.833; H -1.053 -0.824 2.674; H -2.243 0.411 2.139; H -0.410 0.943 1.735; C 0.694 0.156 -3.029; H 0.271 -0.550 -3.757; H 1.630 -0.253 -2.655; H 0.912 1.087 -3.569; N -0.221 0.390 -1.937; C -1.486 0.917 -2.400; H -2.188 1.040 -1.570; H -1.362 1.895 -2.885; H -1.958 0.243 -3.127; C 1.632 2.211 1.605; H 2.252 2.658 0.818; H 1.538 2.945 2.415; H 2.159 1.336 1.983; N 0.331 1.822 1.113; C -0.518 2.933 0.747; H -1.536 2.577 0.554; H -0.577 3.671 1.557; H -0.168 3.446 -0.157"}}, "ceiling_on_the_forward_rate_at_300_°C": {"log10_per_s_in_100_Pa_of_N2": {"ωB97M-V": -4.6, "PBE0-D3(BJ)": -4.4, "r²SCAN-D4": -4.6, "ωB97M(2)": -4.8, "CCSD(T)": -4.4}, "in_ωB97M-V": {"at_high_pressure": {"log10_per_s": -4.6, "Arrhenius_energy_kJ_per_mol": 265, "log10_of_the_prefactor_per_s": 19.6}, "log10_of_the_share_of_10_Pa_of_this_reactant_that_this_step_alone_would_split_at_equilibrium": -5.1}}}, {"reaction": "Ta((CH3)3CN)(N(CH3)2)3 → TaH((CH3)3CN)(N(CH3)2)2 + CH3NCH2", "how": "H moves from C to Ta through a ring of 4 atoms, and the bond between that Ta and N breaks", "products_less_the_molecule": {"enthalpy_at_298_K_kJ_per_mol": {"ωB97M-V": 182.6, "PBE0-D3(BJ)": 194.5, "r²SCAN-D4": 190.1, "ωB97M(2)": 186.3, "CCSD(T)": 183.7}, "agreement": "They agree on its sign, and span 12 kJ/mol, or 7% of ωB97M-V's.", "the_same_in_plane_waves": {"rev-vdW-DF2": 175.0, "r²SCAN+rVV10": 192.7, "optB88-vdW": 176.2, "RPBE": 131.2}, "spin–orbit_shift_within_those_kJ_per_mol (self-consistent two-component PBE0's)": -0.3, "PBE0-D3(BJ)_entropy_at_298_K_and_1_bar_J_per_mol_K": 190}, "saddle": {"notes": "It's the lowest of 40 tries with the learned potential, refined in PBE0-D3(BJ). It was followed downhill to both sides in PBE0-D3(BJ).", "over_the_molecule": {"enthalpy_at_298_K_kJ_per_mol": {"ωB97M-V": 184.7, "PBE0-D3(BJ)": 192.9, "r²SCAN-D4": 182.3, "ωB97M(2)": 182.8, "CCSD(T)": 181.9}, "agreement": "They agree on its sign, and span 11 kJ/mol, or 6% of ωB97M-V's.", "the_same_in_plane_waves": {"rev-vdW-DF2": 172.5, "r²SCAN+rVV10": 180.8, "optB88-vdW": 170.1, "RPBE": 186.9}, "spin–orbit_shift_within_those_kJ_per_mol (self-consistent two-component PBE0's)": 0.3, "PBE0-D3(BJ)_entropy_at_298_K_and_1_bar_J_per_mol_K": -5}, "in_PBE0-D3(BJ)": {"imaginary_wavenumber_cm⁻¹": 145, "breaking": [{"bond": "C–H", "length_Å": 2.069, "PBE0_order": 0.14}, {"bond": "Ta–N", "length_Å": 2.394, "PBE0_order": 0.3}], "forming": [{"bond": "Ta–H", "length_Å": 1.871, "PBE0_order": 0.56}], "atoms_Å": "Ta 0.000 0.000 0.000; C 1.992 -3.519 0.426; H 1.694 -3.490 1.475; H 1.157 -3.910 -0.159; H 2.835 -4.207 0.321; C 2.369 -2.119 -0.057; C 3.557 -1.599 0.753; H 3.301 -1.555 1.813; H 3.832 -0.597 0.417; H 4.425 -2.252 0.633; C 2.739 -2.167 -1.540; H 1.885 -2.506 -2.129; H 3.577 -2.846 -1.716; H 3.019 -1.172 -1.890; N 1.261 -1.237 0.137; C -1.843 -2.367 0.773; H -2.616 -2.818 0.136; H -0.914 -2.914 0.635; H -2.168 -2.485 1.815; N -1.652 -0.977 0.444; C -2.856 -0.207 0.661; H -3.190 -0.279 1.704; H -3.676 -0.557 0.020; H -2.695 0.853 0.442; C 0.612 0.921 -2.880; H 0.705 0.131 -3.640; H 1.585 1.043 -2.406; H 0.371 1.852 -3.415; N -0.403 0.592 -1.907; C -1.668 0.386 -2.573; H -2.454 0.115 -1.870; H -1.990 1.296 -3.102; H -1.605 -0.415 -3.324; C 1.626 1.780 1.198; H 1.436 2.609 1.886; H -0.180 0.874 1.644; H 2.091 0.890 1.606; N 1.474 1.886 -0.072; C 0.971 3.148 -0.572; H 1.642 3.518 -1.349; H -0.008 3.000 -1.034; H 0.892 3.905 0.216"}}, "forward_rate_at_300_°C": {"log10_per_s_in_100_Pa_of_N2": {"ωB97M-V": -3.9, "PBE0-D3(BJ)": -4.6, "r²SCAN-D4": -3.7, "ωB97M(2)": -3.7, "CCSD(T)": -3.6}, "in_ωB97M-V": {"at_high_pressure": {"log10_per_s": -3.9, "Arrhenius_energy_kJ_per_mol": 191, "log10_of_the_prefactor_per_s": 13.5}, "log10_of_the_share_of_10_Pa_of_this_reactant_that_this_step_alone_would_split_at_equilibrium": -1.3}}}, {"reaction": "Ta((CH3)3CN)(N(CH3)2)3 → Ta(CH3C(CH3)N)(N(CH3)2)3 + CH3", "how": "a covalent bond breaks", "products_less_the_molecule": {"enthalpy_at_298_K_kJ_per_mol": {"ωB97M-V": 309.2, "PBE0-D3(BJ)": 289.9, "r²SCAN-D4": 266.7, "ωB97M(2)": 325.3}, "agreement": "They agree on its sign, and span 59 kJ/mol, or 19% of ωB97M-V's.", "the_same_in_plane_waves": {"rev-vdW-DF2": 285.5, "r²SCAN+rVV10": 269.6, "optB88-vdW": 279.8, "RPBE": 233.4}, "spin–orbit_shift_within_those_kJ_per_mol (self-consistent two-component PBE0's)": 0.1, "PBE0-D3(BJ)_entropy_at_298_K_and_1_bar_J_per_mol_K": 201}, "ceiling_on_the_forward_rate_at_300_°C": {"log10_per_s_in_100_Pa_of_N2": {"ωB97M-V": -7.9, "PBE0-D3(BJ)": -6.1, "r²SCAN-D4": -4.0, "ωB97M(2)": -9.3}, "in_ωB97M-V": {"at_high_pressure": {"log10_per_s": -7.9, "Arrhenius_energy_kJ_per_mol": 305, "log10_of_the_prefactor_per_s": 20.0}, "log10_of_the_share_of_10_Pa_of_this_reactant_that_this_step_alone_would_split_at_equilibrium": -6.9}}}, {"reaction": "Ta((CH3)3CN)(N(CH3)2)3 → Ta((CH3)3CN)(N(CH3)2)2 + N(CH3)2", "how": "a ligand leaves the metal", "products_less_the_molecule": {"enthalpy_at_298_K_kJ_per_mol": {"ωB97M-V": 381.2, "PBE0-D3(BJ)": 369.6, "r²SCAN-D4": 357.2, "ωB97M(2)": 390.6}, "agreement": "They agree on its sign, and span 33 kJ/mol, or 9% of ωB97M-V's.", "the_same_in_plane_waves": {"rev-vdW-DF2": 370.6, "r²SCAN+rVV10": 360.7, "optB88-vdW": 372.2, "RPBE": 310.0}, "spin–orbit_shift_within_those_kJ_per_mol (self-consistent two-component PBE0's)": -0.2, "PBE0-D3(BJ)_entropy_at_298_K_and_1_bar_J_per_mol_K": 214}, "ceiling_on_the_forward_rate_at_300_°C": {"log10_per_s_in_100_Pa_of_N2": {"ωB97M-V": -13.8, "PBE0-D3(BJ)": -12.7, "r²SCAN-D4": -11.6, "ωB97M(2)": -14.6}, "in_ωB97M-V": {"at_high_pressure": {"log10_per_s": -13.8, "Arrhenius_energy_kJ_per_mol": 378, "log10_of_the_prefactor_per_s": 20.7}, "log10_of_the_share_of_10_Pa_of_this_reactant_that_this_step_alone_would_split_at_equilibrium": -9.8}}}, {"reaction": "Ta((CH3)3CN)(N(CH3)2)3 → Ta(N(CH3)2)3 + (CH3)3CN", "how": "a ligand leaves the metal", "products_less_the_molecule": {"enthalpy_at_298_K_kJ_per_mol": {"ωB97M-V": 586.7, "PBE0-D3(BJ)": 585.5, "r²SCAN-D4": 581.7, "ωB97M(2)": 608.0, "CCSD(T)": 601.4}, "agreement": "They agree on its sign, and span 26 kJ/mol, or 4% of ωB97M-V's.", "the_same_in_plane_waves": {"rev-vdW-DF2": 587.0, "r²SCAN+rVV10": 582.0, "optB88-vdW": 586.4, "RPBE": 535.9}, "spin–orbit_shift_within_those_kJ_per_mol (self-consistent two-component PBE0's)": -1.6, "PBE0-D3(BJ)_entropy_at_298_K_and_1_bar_J_per_mol_K": 199}, "spin": "Reaching the products' lowest spins needs a change of spin, whose crossing wasn't calculated.", "ceiling_on_the_forward_rate_at_300_°C": {"log10_per_s_in_100_Pa_of_N2": {"ωB97M-V": -33.2, "PBE0-D3(BJ)": -33.1, "r²SCAN-D4": -32.7, "ωB97M(2)": -35.1, "CCSD(T)": -34.5}, "in_ωB97M-V": {"at_high_pressure": {"log10_per_s": -33.2, "Arrhenius_energy_kJ_per_mol": 587, "log10_of_the_prefactor_per_s": 20.3}, "log10_of_the_share_of_10_Pa_of_this_reactant_that_this_step_alone_would_split_at_equilibrium": -19.4}}}], "these_channels_together": {"conditions": "10 Pa of the vapour in 100 Pa of N2. In ωB97M-V at 300 °C the fastest is Ta((CH3)3CN)(N(CH3)2)3 → TaH((CH3)3CN)(N(CH3)2)2 + CH3NCH2, which has the rate of its saddle. It's for single molecules, with no oligomer counted.", "fastest_of_them_at_300_°C": {"ωB97M-V": "Ta((CH3)3CN)(N(CH3)2)3 → TaH((CH3)3CN)(N(CH3)2)2 + CH3NCH2", "PBE0-D3(BJ)": "Ta((CH3)3CN)(N(CH3)2)3 → Ta((CH3)3CN)(CH3NCH2)(N(CH3)2) + HN(CH3)2", "r²SCAN-D4": "Ta((CH3)3CN)(N(CH3)2)3 → TaH((CH3)3CN)(N(CH3)2)2 + CH3NCH2", "ωB97M(2)": "Ta((CH3)3CN)(N(CH3)2)3 → TaH((CH3)3CN)(N(CH3)2)2 + CH3NCH2"}, "log10_of_the_forward_rate_per_s": {"100 °C": {"ωB97M-V": -13.2, "PBE0-D3(BJ)": -14.3, "r²SCAN-D4": -12.8, "ωB97M(2)": -12.9}, "200 °C": {"ωB97M-V": -7.6, "PBE0-D3(BJ)": -8.4, "r²SCAN-D4": -7.3, "ωB97M(2)": -7.4}, "300 °C": {"ωB97M-V": -3.8, "PBE0-D3(BJ)": -4.2, "r²SCAN-D4": -3.5, "ωB97M(2)": -3.7}, "400 °C": {"ωB97M-V": -0.8, "PBE0-D3(BJ)": -0.8, "r²SCAN-D4": -0.3, "ωB97M(2)": -0.9}}, "spread_across_methods_in_powers_of_ten": {"100 °C": 1.5, "200 °C": 1.1, "300 °C": 0.7, "400 °C": 0.6}, "°C_at_which_the_forward_rate_reaches_0.01_per_s": {"ωB97M-V": 355, "PBE0-D3(BJ)": 360, "r²SCAN-D4": 345, "ωB97M(2)": 355}, "°C_at_which_Ta((CH3)3CN)(N(CH3)2)3 → TaH((CH3)3CN)(N(CH3)2)2 + CH3NCH2_alone_would_split_1%_of_10_Pa_of_its_reactant_at_equilibrium": {"ωB97M-V": 255, "PBE0-D3(BJ)": 285, "r²SCAN-D4": 275, "ωB97M(2)": 265, "CCSD(T)": 255}}, "species": [{"species": "Ta((CH3)3CN)(N(CH3)2)3", "spin_in_ωB97M-V": "singlet", "in_PBE0-D3(BJ)": {"ligands": [{"ligand": "(CH3)3CN", "count": 1, "distances_Å": {"Ta–N": [1.77]}, "summed_bond_order": 2.04, "intrinsic_charge_e": -0.42}, {"ligand": "N(CH3)2", "count": 3, "distances_Å": {"Ta–N": [1.994]}, "summed_bond_order": 0.92, "intrinsic_charge_e": -0.32}], "centre's_charge_e": {"intrinsic": 1.39, "Bader": 2.56}, "dipole_moment_D": 1.49, "highest_filled_level_eV": -5.67, "orbital_gap_eV": 5.37, "zero_point_energy_kJ_per_mol": 975.5, "entropy_at_298_K_J_per_mol_K": 642, "atoms_Å": "Ta 0.000 0.000 0.000; C 1.889 -3.309 1.144; H 1.598 -2.963 2.137; H 1.025 -3.786 0.678; H 2.678 -4.056 1.255; C 2.367 -2.133 0.293; C 3.569 -1.470 0.967; H 3.290 -1.096 1.954; H 3.921 -0.629 0.367; H 4.391 -2.179 1.084; C 2.772 -2.636 -1.092; H 1.923 -3.115 -1.584; H 3.585 -3.363 -1.021; H 3.106 -1.804 -1.714; N 1.310 -1.179 0.162; C -1.857 -1.994 1.499; H -2.433 -2.768 0.971; H -0.890 -2.415 1.769; H -2.400 -1.761 2.426; N -1.685 -0.818 0.685; C -2.950 -0.244 0.296; H -3.532 0.089 1.168; H -3.567 -0.965 -0.258; H -2.814 0.623 -0.358; C 0.324 -0.203 -3.087; H -0.479 -0.484 -3.783; H 0.851 -1.109 -2.793; H 1.025 0.438 -3.640; N -0.201 0.472 -1.927; C -0.893 1.689 -2.280; H -1.250 2.220 -1.392; H -0.235 2.383 -2.821; H -1.765 1.492 -2.919; C 1.733 2.015 1.619; H 2.037 3.007 1.256; H 1.694 2.069 2.716; H 2.506 1.301 1.341; N 0.462 1.622 1.066; C -0.589 2.541 1.433; H -1.560 2.214 1.050; H -0.690 2.622 2.524; H -0.402 3.551 1.041"}}, {"species": "Ta((CH3)3CN)(N(CH3)2)2", "spin_in_ωB97M-V": "doublet", "spins_relaxed_in_DFT": ["doublet"], "in_PBE0-D3(BJ)": {"ligands": [{"ligand": "(CH3)3CN", "count": 1, "distances_Å": {"Ta–N": [1.765]}, "summed_bond_order": 2.06, "intrinsic_charge_e": -0.43}, {"ligand": "N(CH3)2", "count": 2, "distances_Å": {"Ta–N": [1.991]}, "summed_bond_order": 0.97, "intrinsic_charge_e": -0.31}], "centre's_charge_e": {"intrinsic": 1.06, "Bader": 2.02}, "atoms_Å": "Ta 0.000 0.000 0.000; C 3.688 0.954 1.102; H 4.715 0.851 1.460; H 3.151 1.629 1.771; H 3.709 1.406 0.109; C 2.989 -0.405 1.051; C 3.734 -1.331 0.089; H 3.231 -2.298 0.032; H 4.763 -1.491 0.421; H 3.754 -0.899 -0.912; C 2.969 -1.024 2.448; H 2.467 -1.994 2.423; H 2.429 -0.375 3.140; H 3.982 -1.169 2.830; N 1.650 -0.226 0.583; C -1.184 -1.273 2.555; H -0.121 -1.343 2.777; H -1.667 -0.692 3.351; H -1.611 -2.285 2.582; N -1.392 -0.657 1.264; C -2.798 -0.553 0.951; H -2.960 -0.087 -0.026; H -3.277 -1.541 0.922; H -3.332 0.055 1.693; C 1.012 1.302 -2.613; H 0.953 2.380 -2.812; H 1.012 0.787 -3.583; H 1.958 1.096 -2.115; N -0.095 0.864 -1.792; C -1.361 1.128 -2.435; H -2.202 0.798 -1.817; H -1.499 2.201 -2.625; H -1.441 0.606 -3.397"}}, {"species": "N(CH3)2", "spin_in_ωB97M-V": "doublet", "in_PBE0-D3(BJ)": {"bond_lengths_Å": {"C–H": [1.09, 1.1], "C–N": [1.43]}, "atoms_Å": "C 0.000 0.000 0.000; H 0.303 0.885 -0.580; H 0.842 -0.690 0.051; H -0.813 -0.475 -0.570; N -0.434 0.366 1.310; C -1.540 1.269 1.267; H -2.394 0.826 0.733; H -1.858 1.538 2.274; H -1.280 2.189 0.720"}}, {"species": "Ta(N(CH3)2)3", "spin_in_ωB97M-V": "singlet", "spins_relaxed_in_DFT": ["singlet", "triplet"], "other_low_spins'_electronic_energies_over_it_kJ_per_mol": {"triplet": {"ωB97M-V": 31.8, "PBE0-D3(BJ)": 15.4, "r²SCAN-D4": 15.6, "ωB97M(2)": 35.6}}, "in_PBE0-D3(BJ)": {"ligands": [{"ligand": "N(CH3)2", "count": 3, "distances_Å": {"Ta–N": [1.946]}, "summed_bond_order": 1.11, "intrinsic_charge_e": -0.24}], "centre's_charge_e": {"intrinsic": 0.71, "Bader": 1.61}, "atoms_Å": "Ta 0.000 0.000 0.000; C -2.769 -1.053 -0.429; H -3.338 -0.860 -1.348; H -3.172 -1.960 0.038; H -2.948 -0.231 0.267; N -1.360 -1.200 -0.704; C -1.062 -2.326 -1.554; H -1.599 -2.250 -2.507; H -1.346 -3.274 -1.077; H 0.003 -2.366 -1.792; C -1.716 2.439 0.226; H -2.266 1.843 -0.505; H -2.371 2.623 1.088; H -1.497 3.403 -0.249; N -0.498 1.775 0.623; C 0.310 2.560 1.524; H 0.648 3.490 1.049; H 1.188 1.999 1.851; H -0.255 2.822 2.427; C 2.967 0.340 0.184; H 3.521 0.195 1.121; H 3.665 0.202 -0.651; H 2.624 1.377 0.142; N 1.857 -0.575 0.083; C 2.263 -1.959 0.050; H 2.849 -2.215 0.941; H 2.875 -2.176 -0.836; H 1.395 -2.621 0.040"}}, {"species": "(CH3)3CN", "spin_in_ωB97M-V": "triplet", "in_PBE0-D3(BJ)": {"bond_lengths_Å": {"C–H": [1.09], "C–C": [1.53], "C–N": [1.42]}, "atoms_Å": "C 0.000 0.000 0.000; H 0.866 0.655 0.103; H -0.081 -0.304 -1.044; H -0.896 0.564 0.268; C 0.134 -1.225 0.913; C -1.074 -2.155 0.744; H -1.988 -1.629 1.025; H -0.973 -3.037 1.377; H -1.166 -2.482 -0.293; C 0.275 -0.790 2.377; H -0.616 -0.240 2.687; H 1.144 -0.144 2.505; H 0.390 -1.658 3.028; N 1.305 -1.936 0.541"}}, {"species": "Ta(CH3C(CH3)N)(N(CH3)2)3", "spin_in_ωB97M-V": "doublet", "spins_relaxed_in_DFT": ["doublet"], "in_PBE0-D3(BJ)": {"ligands": [{"ligand": "CH3C(CH3)N", "count": 1, "distances_Å": {"Ta–N": [1.848]}, "summed_bond_order": 1.52, "intrinsic_charge_e": -0.39}, {"ligand": "N(CH3)2", "count": 2, "distances_Å": {"Ta–N": [1.984]}, "summed_bond_order": 0.97, "intrinsic_charge_e": -0.3}, {"ligand": "N(CH3)2", "count": 1, "distances_Å": {"Ta–N": [2.001]}, "summed_bond_order": 0.89, "intrinsic_charge_e": -0.35}], "centre's_charge_e": {"intrinsic": 1.36, "Bader": 2.46}, "atoms_Å": "Ta 0.000 0.000 0.000; C -0.062 2.699 -2.913; H 0.647 2.781 -3.745; H 0.438 3.010 -1.996; H -0.872 3.406 -3.128; C -0.584 1.302 -2.781; C -1.299 0.724 -3.961; H -1.630 -0.292 -3.750; H -2.173 1.329 -4.231; H -0.653 0.705 -4.847; N -0.428 0.612 -1.691; C -3.045 -0.519 0.273; H -3.015 -0.180 -0.762; H -3.417 -1.554 0.287; H -3.776 0.095 0.818; N -1.735 -0.416 0.868; C -1.732 -0.852 2.247; H -2.410 -0.241 2.859; H -2.048 -1.899 2.349; H -0.733 -0.760 2.685; C 2.430 1.459 1.111; H 2.872 1.426 2.117; H 2.709 2.424 0.664; H 2.895 0.669 0.518; N 0.999 1.283 1.165; C 0.355 2.317 1.942; H -0.726 2.165 1.967; H 0.718 2.316 2.980; H 0.545 3.318 1.530; C 1.373 -2.340 -1.503; H 0.932 -3.346 -1.459; H 2.449 -2.465 -1.687; H 0.939 -1.812 -2.351; N 1.138 -1.601 -0.287; C 1.701 -2.266 0.867; H 1.519 -1.690 1.780; H 1.276 -3.269 1.013; H 2.789 -2.380 0.769"}}, {"species": "CH3", "spin_in_ωB97M-V": "doublet", "in_PBE0-D3(BJ)": {"bond_lengths_Å": {"C–H": [1.08]}, "atoms_Å": "C 0.000 0.000 0.000; H 0.208 0.568 0.894; H -0.318 -1.029 0.076; H 0.110 0.460 -0.970"}}, {"species": "TaH((CH3)3CN)(N(CH3)2)2", "spin_in_ωB97M-V": "singlet", "in_PBE0-D3(BJ)": {"ligands": [{"ligand": "(CH3)3CN", "count": 1, "distances_Å": {"Ta–N": [1.759]}, "summed_bond_order": 2.1, "intrinsic_charge_e": -0.37}, {"ligand": "N(CH3)2", "count": 2, "distances_Å": {"Ta–N": [1.98]}, "summed_bond_order": 0.99, "intrinsic_charge_e": -0.28}, {"ligand": "H", "count": 1, "distances_Å": {"Ta–H": [1.797]}, "summed_bond_order": 0.78, "intrinsic_charge_e": -0.34}], "centre's_charge_e": {"intrinsic": 1.27, "Bader": 2.42}, "atoms_Å": "Ta 0.000 0.000 0.000; C 3.765 -0.228 -1.220; H 3.849 0.707 -0.662; H 3.795 -1.054 -0.507; H 4.626 -0.312 -1.886; C 2.459 -0.259 -2.014; C 2.351 -1.576 -2.782; H 2.381 -2.422 -2.093; H 1.409 -1.615 -3.330; H 3.175 -1.680 -3.492; C 2.421 0.913 -2.995; H 3.249 0.852 -3.705; H 1.482 0.908 -3.550; H 2.495 1.861 -2.459; N 1.358 -0.148 -1.107; C 1.184 2.740 0.853; H 0.732 3.713 0.624; H 1.748 2.852 1.789; H 1.882 2.488 0.057; N 0.172 1.716 0.973; C -0.767 2.019 2.030; H -0.275 2.076 3.010; H -1.269 2.977 1.849; H -1.554 1.261 2.098; C -1.165 -1.756 2.068; H -0.731 -1.838 3.073; H -1.814 -2.625 1.909; H -1.815 -0.875 2.057; N -0.145 -1.675 1.045; C 0.676 -2.861 1.014; H 1.436 -2.772 0.240; H 0.070 -3.753 0.805; H 1.177 -3.024 1.978; H -1.447 0.115 -1.058"}}, {"species": "CH3NCH2", "spin_in_ωB97M-V": "singlet", "in_PBE0-D3(BJ)": {"bond_lengths_Å": {"C–H": [1.09, 1.1], "C–N": [1.26, 1.44]}, "atoms_Å": "C 0.000 0.000 0.000; H 0.490 0.944 -0.275; H -1.029 0.052 0.350; N 0.572 -1.117 -0.072; C 1.933 -1.149 -0.540; H 2.561 -1.608 0.227; H 1.991 -1.792 -1.421; H 2.336 -0.158 -0.790"}}, {"species": "Ta((CH3)3CN)(CH3NCH2)(N(CH3)2)", "spin_in_ωB97M-V": "singlet", "spins_relaxed_in_DFT": ["singlet", "triplet"], "in_PBE0-D3(BJ)": {"ligands": [{"ligand": "CH3NCH2", "count": 1, "distances_Å": {"Ta–C": [2.109], "Ta–N": [1.966]}, "summed_bond_order": 1.78, "intrinsic_charge_e": -0.57}, {"ligand": "(CH3)3CN", "count": 1, "distances_Å": {"Ta–N": [1.778]}, "summed_bond_order": 1.98, "intrinsic_charge_e": -0.46}, {"ligand": "N(CH3)2", "count": 1, "distances_Å": {"Ta–N": [1.986]}, "summed_bond_order": 1.01, "intrinsic_charge_e": -0.27}], "centre's_charge_e": {"intrinsic": 1.29, "Bader": 2.33}, "atoms_Å": "Ta 0.000 0.000 0.000; C -0.855 -1.876 0.446; H -0.676 -2.342 1.419; H -1.046 -2.620 -0.331; N -1.772 -0.739 0.422; C -3.108 -0.946 -0.061; H -3.585 0.010 -0.287; H -3.119 -1.557 -0.974; H -3.729 -1.458 0.684; C 0.221 -1.368 -3.619; H -0.860 -1.334 -3.470; H 0.609 -2.242 -3.093; H 0.422 -1.485 -4.687; C 0.869 -0.096 -3.074; C 2.382 -0.154 -3.292; H 2.804 -1.012 -2.766; H 2.623 -0.243 -4.354; H 2.853 0.751 -2.904; C 0.293 1.125 -3.793; H 0.496 1.077 -4.865; H -0.788 1.174 -3.647; H 0.736 2.041 -3.398; N 0.599 0.012 -1.674; C 1.146 0.156 2.746; H 0.097 -0.110 2.905; H 1.348 1.074 3.312; H 1.762 -0.644 3.177; N 1.430 0.332 1.338; C 2.823 0.642 1.105; H 3.107 1.579 1.602; H 3.471 -0.150 1.501; H 3.015 0.743 0.039"}}, {"species": "HN(CH3)2", "spin_in_ωB97M-V": "singlet", "in_PBE0-D3(BJ)": {"bond_lengths_Å": {"C–H": [1.09, 1.1], "C–N": [1.45], "N–H": [1.01]}, "atoms_Å": "C 0.000 0.000 0.000; H -0.868 -0.658 0.091; H -0.229 0.743 -0.765; H 0.844 -0.614 -0.354; N 0.241 0.653 1.266; H 0.952 1.363 1.157; C 0.626 -0.271 2.308; H 1.496 -0.897 2.051; H -0.209 -0.944 2.522; H 0.853 0.274 3.225"}}], "relaxed_again_in_plane_waves": {"method": "From the same search, relaxed in rev-vdW-DF2 with the spin held, and with vibrations by finite differences. Its entropy is harmonic, at 1 bar, with softer modes raised to 50 cm⁻¹.", "species": [{"species": "Ta((CH3)3CN)(N(CH3)2)3", "in_rev-vdW-DF2": {"spin": "singlet", "entropy_at_298_K_J_per_mol_K": 674, "wavenumbers_cm⁻¹_(imaginary_as_negative)": "16 45 46 59 65 66 82 83 96 142 142 160 195 195 201 201 206 227 228 229 237 276 281 288 288 296 296 302 320 320 351 351 486 486 529 534 534 555 792 889 890 928 946 946 967 1011 1011 1045 1046 1046 1066 1068 1068 1116 1117 1118 1142 1148 1149 1150 1195 1195 1242 1242 1243 1273 1334 1335 1366 1389 1390 1393 1413 1413 1415 1418 1418 1419 1421 1430 1430 1434 1437 1437 1444 1444 1446 1446 1446 1462 1462 1464 1465 2855 2855 2856 2858 2859 2864 2884 2886 2887 2894 2895 2896 2932 2932 2939 2967 2967 2974 3001 3001 3009 3011 3014 3014 3036 3037 3037"}}]}, "notes_on_the_results": {"doubts": ["In PBE0-D3(BJ), (CH3)3CN has a rearranged form, with 1 C–C bond broken and 1 C–N bond formed, that is about 213 kJ/mol lower. The values are for the intact form."]}, "run_times": ["search over shapes, conformers and spins, with the learned potential OrbMol-v2, 6 runs (28 to 42 atoms): 226 to 655 s each on 16 vCPUs (AMD EPYC, Intel Xeon).", "rev-vdW-DF2 relaxations and vibrations in plane waves, in the DFT code (42 atoms): 2,873 s on 16 vCPUs (AMD EPYC).", "single points in four functionals in plane waves, in the DFT code, 9 runs (28 to 42 atoms): 122 to 296 s each on 16 vCPUs (AMD EPYC).", "PBE0-D3(BJ) relaxations and vibrations, with no result as it ran out of memory: 634 s on 16 vCPUs (AMD EPYC).", "PBE0-D3(BJ) relaxations and vibrations, in the DFT code (42 atoms): 510 s on 32 vCPUs (AMD EPYC).", "single points in four functionals, with PBE0's charges and bond orders, in the DFT code, 9 runs (28 to 42 atoms): 204 to 1,089 s each on 16 vCPUs (AMD EPYC).", "survey of the ways to fall apart, with the learned potential OrbMol-v2 (42 atoms): 89 s on 16 vCPUs (Intel Xeon).", "PBE0 single points without and with spin–orbit coupling, in the DFT code, 7 runs (32 to 42 atoms): 29 to 204 s each on 16 vCPUs (AMD EPYC).", "CCSD(T) in a triple-zeta basis, and MP2 in a quadruple-zeta one, in the DFT code, 6 runs (28 to 42 atoms): 59 to 211 s each on one H200.", "PBE0-D3(BJ) relaxations and vibrations, in the DFT code, 5 runs (28 to 38 atoms): 608 to 1,421 s each on 16 vCPUs (AMD EPYC).", "CCSD(T), with no result as it ran out of memory: 75 s on one H100.", "CCSD(T), not tried on CPUs once it had given no value on a GPU: 2 s on 4 vCPUs (AMD EPYC).", "search over shapes, conformers and spins, with the learned potential OrbMol-v2, 5 runs (4 to 14 atoms): 13 to 48 s each on 4 vCPUs (AMD EPYC, Intel Xeon).", "PBE0-D3(BJ) relaxations and vibrations, in the DFT code, 5 runs (4 to 14 atoms): 8 to 56 s each on 4 vCPUs (AMD EPYC).", "single points in four functionals, with PBE0's charges and bond orders, in the DFT code, 5 runs (4 to 14 atoms): 8 to 42 s each on 4 vCPUs (AMD EPYC).", "PBE0 single points without and with spin–orbit coupling, in the DFT code, 5 runs (4 to 14 atoms): 3 to 18 s each on 4 vCPUs (AMD EPYC).", "CCSD(T) in a triple-zeta basis, and MP2 in a quadruple-zeta one, in the DFT code, 3 runs (8 to 10 atoms): 8 to 25 s each on 8 vCPUs (AMD EPYC).", "single points in four functionals in plane waves, in the DFT code, 5 runs (4 to 14 atoms): 61 to 108 s each on 8 vCPUs (AMD EPYC).", "PBE0 single points without and with spin–orbit coupling, in the DFT code (28 atoms): 95 s on 8 vCPUs (AMD EPYC).", "CCSD(T) in a triple-zeta basis, and MP2 in a quadruple-zeta one, in the DFT code (14 atoms): 115 s on 16 vCPUs (AMD EPYC).", "CCSD(T) in a triple-zeta basis, and MP2 in a quadruple-zeta one, in the DFT code (4 atoms): 4 s on 4 vCPUs (AMD EPYC).", "search for a saddle point, with the learned potential OrbMol-v2, 4 runs (42 atoms): 1,402 to 2,208 s each on 16 vCPUs (AMD EPYC).", "PBE0-D3(BJ) saddle search and vibrations, in the DFT code, 2 runs (42 atoms): 621 to 1,981 s each on 16 vCPUs (AMD EPYC)."]}